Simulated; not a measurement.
{"material": "amorphous Y₀.₈Sr₀.₂O₁.₂N₀.₁₃ on SiGe₃", "family": "amorphous insulators on silicon, germanium and other cubic channels", "design": {"channel": "SiGe3", "host": "Y", "guest": "Sr", "share": 0.2, "nitrogen": 0.1}, "what": "one periodic stack of amorphous Y₀.₈Sr₀.₂O₁.₂N₀.₁₃ and SiGe₃(001), with two interfaces", "formula": "Sr10Y40Ge64N8O74Si24", "method": "A stack is periodic, with two abrupt interfaces on SiGe₃(001), and has no native oxide, interlayer, hydrogen or fixed charge. The insulator has just enough extra anions to take the electrons of the faces' cut bonds. The channel is an unstrained, ordered cell of eight atoms, and not a random alloy. The insulator was melted and quenched between the faces by the learned potential PET-MAD, with every mass set to 25 u, under restraints that keep the channel whole, its back bonds free of anions, the anions apart and the film unpolarised. Then r²SCAN relaxed it for up to about eight steps at one k-point, with the channel's inner planes held, and lined up the two sides by the potentials at their atoms. The insulator's edges are medians over 6 cells of the glass alone, which PET-MAD quenched and r²SCAN relaxed. They are from PBE0 with 1/ε∞ of exact exchange, in one snapshot of PET-MAD's zero-point and 300 K vibrations. The channel's edges are HSE06's at r²SCAN's lattice, with the valence edge raised as spin–orbit coupling raises r²SCAN's. The code is our DFT code, but for the channel's lattice and spin–orbit shift and the glass's ε∞, which are VASP's.", "check_against_measurements": {"summary": "This method failed its check, against internal photoemission from one group on 12 channels and photoemission from seven groups on silicon. Between channels, a change in the insulator's conduction edge over the channel's valence edge was 0.68 eV off (root mean square), where 0.5 was allowed and predicting no change gives 0.70. A change of insulator was 0.69 eV off for electrons, against 0.64, and 0.87 for holes, against 0.92. Without silica, both were about twice as far off as predicting no change. Against internal photoemission, the conduction edges of insulators other than silica lay 0.5 eV too low on silicon, on average, and 0.5 eV too high on germanium. Barriers for holes were 0.7 eV too high on average, and Al₂O₃'s and HfO₂'s on silicon 0.9 to 2.3 eV too high. Nine of the alloy channels weren't compared, SiGe among them. The channel's gap, which the barrier for electrons subtracts, is unchecked, as are the density, the permittivity and the bonds.", "properties": {}}, "caveats": ["The potential feels no long-range field, and it sets where the ions near the interface end up, and so the interface's dipole. Melting eight pairs again in r²SCAN moved their mean barriers by up to 0.7 eV, and the standard errors leave that out.", "A stack has a gap if r²SCAN gives it over 0.3 eV at its one k-point. The others are averaged in, and the mean is unsound if they are the majority.", "By our own rule, a cell is partly crystallised if its cations' strongest Bragg peak is over half a perfect crystal's. Glassy ones have 0.15 to 0.4 of it, and some lie between.", "The hybrid's gaps of these glasses can miss those of real films by about 2 eV either way. Silica's is 9.9 eV against a measured 8.9 (Afanas'ev and Stesmans, 2000)."], "this_stack": {"electron_barrier_ev": 2.031, "hole_barrier_ev": 1.319, "r2scan_gap_at_one_k_point_ev": 0.505}, "mean_of_all_stacks": {"electron_barrier_ev": 1.843, "hole_barrier_ev": 1.515, "percent_with_a_gap": 50.0}, "partly_crystallised": false, "strongest_bragg_peak_of_the_cations": 0.202, "mean_atom_of_the_channel_faces": {"bonds_to_insulator_anions": 1.875, "bonds_to_insulator_cations": 0.0, "bonds_along_the_face": 0.125, "share_with_under_four_bonds": 0.0}, "largest_force_left_ev_angstrom": 1.016, "quench_ps": 13.8, "structure_from_learned_potential": {"lattice_angstrom": [[11.229, 0.0, 0.0], [0.0, 11.229, 0.0], [0.0, 0.0, 33.254]], "sites_fractional": [["Ge", 0.985, 0.9809, 0.4234], ["Ge", 0.2839, 0.3129, 0.4293], ["Ge", 0.0214, 0.5191, 0.4191], ["Ge", 0.3059, 0.7946, 0.424], ["Ge", 0.5136, 0.0097, 0.4142], ["Ge", 0.7247, 0.2006, 0.4265], ["Ge", 0.4602, 0.4698, 0.4194], ["Ge", 0.7722, 0.7831, 0.4292], ["Ge", 0.3673, 0.1406, 0.3828], ["Ge", 0.3702, 0.6279, 0.3787], ["Ge", 0.8722, 0.1171, 0.3785], ["Ge", 0.8668, 0.6297, 0.3831], ["Si", 0.1312, 0.3758, 0.3791], ["Si", 0.1376, 0.8796, 0.3831], ["Si", 0.6268, 0.3687, 0.3846], ["Si", 0.6371, 0.876, 0.3773], ["Si", 0.2502, 0.006, 0.3398], ["Si", 0.247, 0.5014, 0.3373], ["Si", 0.7527, 0.9979, 0.3358], ["Si", 0.7468, 0.4977, 0.3412], ["Ge", 0.0022, 0.2496, 0.3391], ["Ge", 0.0047, 0.752, 0.3411], ["Ge", 0.5023, 0.2536, 0.3391], ["Ge", 0.5057, 0.7503, 0.3382], ["Ge", 0.1264, 0.1236, 0.2955], ["Ge", 0.3736, 0.3764, 0.2955], ["Ge", 0.1264, 0.6236, 0.2955], ["Ge", 0.3736, 0.8764, 0.2955], ["Ge", 0.6264, 0.1236, 0.2955], ["Ge", 0.8736, 0.3764, 0.2955], ["Ge", 0.6264, 0.6236, 0.2955], ["Ge", 0.8736, 0.8764, 0.2955], ["Ge", 0.0014, 0.9986, 0.2523], ["Ge", 0.2486, 0.2514, 0.2523], ["Ge", 0.0014, 0.4986, 0.2523], ["Ge", 0.2486, 0.7514, 0.2523], ["Ge", 0.5014, 0.9986, 0.2523], ["Ge", 0.7486, 0.2514, 0.2523], ["Ge", 0.5014, 0.4986, 0.2523], ["Ge", 0.7486, 0.7514, 0.2523], ["Ge", 0.3736, 0.1236, 0.2101], ["Ge", 0.3736, 0.6236, 0.2101], ["Ge", 0.8736, 0.1236, 0.2101], ["Ge", 0.8736, 0.6236, 0.2101], ["Si", 0.1264, 0.3764, 0.2101], ["Si", 0.1264, 0.8764, 0.2101], ["Si", 0.6264, 0.3764, 0.2101], ["Si", 0.6264, 0.8764, 0.2101], ["Si", 0.2486, 0.9986, 0.1688], ["Si", 0.2486, 0.4986, 0.1688], ["Si", 0.7486, 0.9986, 0.1688], ["Si", 0.7486, 0.4986, 0.1688], ["Ge", 0.0014, 0.2514, 0.1688], ["Ge", 0.0014, 0.7514, 0.1688], ["Ge", 0.5014, 0.2514, 0.1688], ["Ge", 0.5014, 0.7514, 0.1688], ["Ge", 0.1264, 0.1236, 0.1266], ["Ge", 0.3736, 0.3764, 0.1266], ["Ge", 0.1264, 0.6236, 0.1266], ["Ge", 0.3736, 0.8764, 0.1266], ["Ge", 0.6264, 0.1236, 0.1266], ["Ge", 0.8736, 0.3764, 0.1266], ["Ge", 0.6264, 0.6236, 0.1266], ["Ge", 0.8736, 0.8764, 0.1266], ["Ge", 0.0066, 0.9948, 0.0817], ["Ge", 0.2486, 0.2536, 0.082], ["Ge", 0.9971, 0.5077, 0.0861], ["Ge", 0.2564, 0.7488, 0.0819], ["Ge", 0.4944, 0.0072, 0.0845], ["Ge", 0.7454, 0.2543, 0.0829], ["Ge", 0.502, 0.5017, 0.08], ["Ge", 0.7507, 0.7521, 0.0815], ["Ge", 0.3725, 0.1264, 0.0378], ["Ge", 0.3808, 0.6299, 0.035], ["Ge", 0.8787, 0.1292, 0.0423], ["Ge", 0.8917, 0.6328, 0.039], ["Si", 0.1335, 0.4022, 0.0463], ["Si", 0.1424, 0.8772, 0.0388], ["Si", 0.6281, 0.3782, 0.0373], ["Si", 0.6233, 0.8906, 0.0442], ["Si", 0.2741, 0.9836, 0.9944], ["Si", 0.2367, 0.518, 0.9964], ["Si", 0.7274, 0.0283, 0.004], ["Si", 0.7804, 0.4844, 0.0025], ["Ge", 0.9933, 0.2908, 0.0081], ["Ge", 0.0592, 0.7365, 0.9905], ["Ge", 0.5084, 0.2381, 0.9922], ["Ge", 0.494, 0.7923, 0.996], ["N", 0.9269, 0.1193, 0.9046], ["O", 0.3751, 0.8918, 0.9763], ["Sr", 0.4936, 0.3058, 0.8691], ["O", 0.1228, 0.9442, 0.8322], ["Y", 0.306, 0.2452, 0.537], ["Y", 0.1778, 0.3132, 0.7285], ["Y", 0.839, 0.0306, 0.6647], ["O", 0.234, 0.7038, 0.8665], ["O", 0.4942, 0.1985, 0.6708], ["O", 0.8689, 0.691, 0.5711], ["Y", 0.0266, 0.1146, 0.8437], ["Y", 0.5059, 0.8258, 0.7841], ["N", 0.2159, 0.3122, 0.4785], ["Y", 0.7054, 0.5264, 0.9013], ["Y", 0.6796, 0.577, 0.7677], ["O", 0.6115, 0.7483, 0.7342], ["Y", 0.5611, 0.1189, 0.5158], ["Y", 0.2434, 0.2659, 0.9336], ["O", 0.0041, 0.06, 0.6392], ["Y", 0.8369, 0.7156, 0.8382], ["O", 0.4495, 0.8208, 0.8588], ["Y", 0.308, 0.2031, 0.65], ["Y", 0.7874, 0.3418, 0.8228], ["N", 0.9971, 0.8084, 0.9454], ["Y", 0.9569, 0.3512, 0.9104], ["Y", 0.6741, 0.0618, 0.8132], ["O", 0.9064, 0.4281, 0.6178], ["N", 0.613, 0.0979, 0.448], ["O", 0.7088, 0.1399, 0.5529], ["Y", 0.5914, 0.128, 0.6184], ["Y", 0.5031, 0.7642, 0.4906], ["O", 0.7441, 0.3289, 0.8946], ["O", 0.8507, 0.5915, 0.7007], ["O", 0.9406, 0.9837, 0.7201], ["O", 0.2917, 0.754, 0.4769], ["O", 0.8253, 0.2234, 0.467], ["O", 0.8554, 0.1346, 0.8095], ["Y", 0.5418, 0.6475, 0.6849], ["Sr", 0.295, 0.0714, 0.776], ["O", 0.3525, 0.4372, 0.8334], ["O", 0.078, 0.7439, 0.7326], ["O", 0.9811, 0.4693, 0.4703], ["Sr", 0.9743, 0.5276, 0.7627], ["O", 0.7417, 0.5416, 0.835], ["Y", 0.998, 0.0195, 0.9532], ["O", 0.9879, 0.3181, 0.7182], ["O", 0.2537, 0.0295, 0.6243], ["O", 0.2184, 0.3979, 0.6677], ["O", 0.2067, 0.0391, 0.9547], ["O", 0.0617, 0.2419, 0.9625], ["O", 0.6499, 0.6273, 0.6322], ["O", 0.0696, 0.6316, 0.6393], ["O", 0.9778, 0.3293, 0.8452], ["O", 0.2019, 0.2672, 0.5926], ["O", 0.1428, 0.6127, 0.4259], ["Y", 0.0681, 0.7325, 0.5768], ["Y", 0.8497, 0.623, 0.6362], ["Sr", 0.1987, 0.561, 0.4938], ["O", 0.8331, 0.7002, 0.7753], ["Y", 0.38, 0.958, 0.5796], ["O", 0.3783, 0.2789, 0.7558], ["Y", 0.1897, 0.6112, 0.6957], ["O", 0.4979, 0.552, 0.464], ["Sr", 0.1395, 0.9529, 0.6834], ["O", 0.2276, 0.1324, 0.7048], ["O", 0.4515, 0.2349, 0.9425], ["O", 0.9784, 0.2155, 0.5434], ["O", 0.8726, 0.38, 0.9834], ["O", 0.6217, 0.0633, 0.8782], ["O", 0.5171, 0.6411, 0.5441], ["Y", 0.1045, 0.4344, 0.6152], ["O", 0.4852, 0.3081, 0.5164], ["O", 0.7453, 0.7334, 0.8978], ["Y", 0.1562, 0.7715, 0.8009], ["O", 0.354, 0.6698, 0.6689], ["O", 0.7497, 0.1626, 0.7188], ["N", 0.8816, 0.8836, 0.4498], ["O", 0.2507, 0.0555, 0.5336], ["O", 0.2556, 0.8073, 0.5642], ["Sr", 0.6634, 0.7898, 0.5852], ["Y", 0.605, 0.8686, 0.8878], ["Y", 0.8249, 0.2984, 0.5742], ["O", 0.4975, 0.6254, 0.7986], ["Y", 0.8836, 0.7829, 0.7199], ["O", 0.0275, 0.9292, 0.5526], ["N", 0.2045, 0.501, 0.7544], ["O", 0.3165, 0.8513, 0.775], ["Y", 0.5534, 0.2064, 0.7361], ["N", 0.1503, 0.6152, 0.9709], ["O", 0.8338, 0.8309, 0.6561], ["Sr", 0.8623, 0.021, 0.5119], ["O", 0.1443, 0.4204, 0.8994], ["O", 0.1147, 0.2064, 0.7876], ["O", 0.7686, 0.2001, 0.6309], ["Y", 0.7983, 0.7557, 0.9578], ["O", 0.2987, 0.4104, 0.9731], ["O", 0.0187, 0.6589, 0.8341], ["Y", 0.5799, 0.474, 0.5175], ["O", 0.2278, 0.1977, 0.8705], ["Y", 0.9272, 0.1601, 0.7487], ["Y", 0.0965, 0.0879, 0.5848], ["Y", 0.0852, 0.6192, 0.9004], ["O", 0.5531, 0.4884, 0.7238], ["O", 0.0482, 0.7048, 0.5129], ["O", 0.048, 0.0558, 0.4672], ["Y", 0.1754, 0.356, 0.8346], ["O", 0.1838, 0.5447, 0.569], ["O", 0.7137, 0.7176, 0.4761], ["O", 0.722, 0.5682, 0.9683], ["O", 0.6164, 0.2514, 0.8095], ["Y", 0.4095, 0.6159, 0.8579], ["O", 0.5261, 0.9202, 0.5288], ["O", 0.4461, 0.1484, 0.5755], ["Y", 0.3963, 0.4696, 0.7687], ["O", 0.5194, 0.5079, 0.8947], ["N", 0.4337, 0.8888, 0.4387], ["O", 0.5497, 0.9432, 0.6175], ["Y", 0.1621, 0.8952, 0.5065], ["O", 0.766, 0.4534, 0.5331], ["O", 0.6427, 0.1319, 0.9825], ["O", 0.6842, 0.8664, 0.8262], ["O", 0.5888, 0.7971, 0.9538], ["O", 0.5267, 0.0345, 0.7698], ["O", 0.9104, 0.5382, 0.9087], ["Sr", 0.8003, 0.3666, 0.6875], ["Y", 0.7367, 0.1495, 0.9186], ["Y", 0.0142, 0.2658, 0.4811], ["O", 0.7899, 0.4117, 0.764], ["Sr", 0.3591, 0.6365, 0.595], ["O", 0.7935, 0.9676, 0.9647], ["Y", 0.8726, 0.6159, 0.5104], ["Sr", 0.2677, 0.9078, 0.8871]]}, "structure_after_r2scan": {"lattice_angstrom": [[11.229, 0.0, 0.0], [0.0, 11.229, 0.0], [0.0, 0.0, 33.254]], "sites_fractional": [["Ge", 0.9768, 0.9821, 0.4219], ["Ge", 0.2771, 0.3156, 0.4306], ["Ge", 0.0141, 0.5199, 0.4196], ["Ge", 0.2948, 0.7949, 0.4243], ["Ge", 0.508, 0.0091, 0.4156], ["Ge", 0.715, 0.2022, 0.4267], ["Ge", 0.4538, 0.4722, 0.4223], ["Ge", 0.7628, 0.7843, 0.4292], ["Ge", 0.3619, 0.1419, 0.3825], ["Ge", 0.3669, 0.6277, 0.3799], ["Ge", 0.8649, 0.1201, 0.3782], ["Ge", 0.8606, 0.6299, 0.3826], ["Si", 0.1265, 0.3765, 0.3788], ["Si", 0.131, 0.8799, 0.3825], ["Si", 0.6199, 0.3718, 0.3859], ["Si", 0.632, 0.8754, 0.3769], ["Si", 0.2485, 0.0045, 0.3401], ["Si", 0.2456, 0.5012, 0.3378], ["Si", 0.7501, 0.9964, 0.3359], ["Si", 0.7433, 0.4959, 0.3413], ["Ge", 1.0, 0.2493, 0.339], ["Ge", 0.0017, 0.751, 0.3411], ["Ge", 0.5002, 0.2531, 0.3396], ["Ge", 0.5023, 0.7487, 0.3386], ["Ge", 0.1264, 0.1236, 0.2955], ["Ge", 0.3736, 0.3764, 0.2955], ["Ge", 0.1264, 0.6236, 0.2955], ["Ge", 0.3736, 0.8764, 0.2955], ["Ge", 0.6264, 0.1236, 0.2955], ["Ge", 0.8736, 0.3764, 0.2955], ["Ge", 0.6264, 0.6236, 0.2955], ["Ge", 0.8736, 0.8764, 0.2955], ["Ge", 0.0014, 0.9986, 0.2523], ["Ge", 0.2486, 0.2514, 0.2523], ["Ge", 0.0014, 0.4986, 0.2523], ["Ge", 0.2486, 0.7514, 0.2523], ["Ge", 0.5014, 0.9986, 0.2523], ["Ge", 0.7486, 0.2514, 0.2523], ["Ge", 0.5014, 0.4986, 0.2523], ["Ge", 0.7486, 0.7514, 0.2523], ["Ge", 0.3736, 0.1236, 0.2101], ["Ge", 0.3736, 0.6236, 0.2101], ["Ge", 0.8736, 0.1236, 0.2101], ["Ge", 0.8736, 0.6236, 0.2101], ["Si", 0.1264, 0.3764, 0.2101], ["Si", 0.1264, 0.8764, 0.2101], ["Si", 0.6264, 0.3764, 0.2101], ["Si", 0.6264, 0.8764, 0.2101], ["Si", 0.2486, 0.9986, 0.1688], ["Si", 0.2486, 0.4986, 0.1688], ["Si", 0.7486, 0.9986, 0.1688], ["Si", 0.7486, 0.4986, 0.1688], ["Ge", 0.0014, 0.2514, 0.1688], ["Ge", 0.0014, 0.7514, 0.1688], ["Ge", 0.5014, 0.2514, 0.1688], ["Ge", 0.5014, 0.7514, 0.1688], ["Ge", 0.1264, 0.1236, 0.1266], ["Ge", 0.3736, 0.3764, 0.1266], ["Ge", 0.1264, 0.6236, 0.1266], ["Ge", 0.3736, 0.8764, 0.1266], ["Ge", 0.6264, 0.1236, 0.1266], ["Ge", 0.8736, 0.3764, 0.1266], ["Ge", 0.6264, 0.6236, 0.1266], ["Ge", 0.8736, 0.8764, 0.1266], ["Ge", 0.0045, 0.9945, 0.082], ["Ge", 0.2462, 0.2535, 0.0824], ["Ge", 0.9965, 0.5069, 0.086], ["Ge", 0.2558, 0.747, 0.0818], ["Ge", 0.4925, 0.0072, 0.0847], ["Ge", 0.7432, 0.2536, 0.0832], ["Ge", 0.5001, 0.501, 0.0802], ["Ge", 0.7504, 0.7509, 0.082], ["Ge", 0.3651, 0.1224, 0.0377], ["Ge", 0.3743, 0.6228, 0.0338], ["Ge", 0.872, 0.1244, 0.0426], ["Ge", 0.8861, 0.6292, 0.0385], ["Si", 0.1277, 0.3964, 0.0455], ["Si", 0.1335, 0.8698, 0.039], ["Si", 0.6231, 0.3745, 0.0372], ["Si", 0.6189, 0.8854, 0.045], ["Si", 0.2654, 0.9763, 0.9956], ["Si", 0.2262, 0.5109, 0.995], ["Si", 0.7205, 0.0227, 0.0047], ["Si", 0.7746, 0.4801, 0.0026], ["Ge", 0.9848, 0.2837, 0.0086], ["Ge", 0.0492, 0.7293, 0.9897], ["Ge", 0.5024, 0.2309, 0.9927], ["Ge", 0.4883, 0.7884, 0.9969], ["N", 0.912, 0.1063, 0.9046], ["O", 0.3677, 0.8852, 0.9783], ["Sr", 0.4824, 0.2933, 0.8697], ["O", 0.1031, 0.9277, 0.8309], ["Y", 0.2801, 0.2741, 0.5429], ["Y", 0.1554, 0.2926, 0.7291], ["Y", 0.8201, 0.0054, 0.6621], ["O", 0.212, 0.6882, 0.8646], ["O", 0.4787, 0.198, 0.6707], ["O", 0.8324, 0.6954, 0.5717], ["Y", 0.0082, 0.097, 0.843], ["Y", 0.486, 0.8052, 0.7813], ["N", 0.2051, 0.313, 0.4785], ["Y", 0.694, 0.5127, 0.9008], ["Y", 0.6513, 0.551, 0.7699], ["O", 0.573, 0.7047, 0.7316], ["Y", 0.5279, 0.1299, 0.5157], ["Y", 0.2306, 0.2528, 0.9339], ["O", 0.9831, 0.9974, 0.6325], ["Y", 0.8133, 0.704, 0.8343], ["O", 0.4282, 0.8026, 0.8599], ["Y", 0.2906, 0.1909, 0.6502], ["Y", 0.772, 0.3212, 0.822], ["N", 0.9847, 0.8013, 0.9451], ["Y", 0.9424, 0.3334, 0.9102], ["Y", 0.65, 0.0458, 0.8111], ["O", 0.893, 0.4171, 0.6148], ["N", 0.6054, 0.0982, 0.4495], ["O", 0.679, 0.1489, 0.5511], ["Y", 0.5752, 0.1308, 0.618], ["Y", 0.4862, 0.7716, 0.4929], ["O", 0.7269, 0.3125, 0.8936], ["O", 0.8843, 0.5701, 0.6957], ["O", 0.9222, 0.9609, 0.7166], ["O", 0.2744, 0.7621, 0.4776], ["O", 0.8162, 0.2251, 0.4666], ["O", 0.8344, 0.1151, 0.8094], ["Y", 0.5113, 0.5928, 0.6847], ["Sr", 0.2791, 0.0542, 0.7752], ["O", 0.3334, 0.4181, 0.8356], ["O", 0.0665, 0.7315, 0.7328], ["O", 0.9685, 0.4677, 0.4693], ["Sr", 0.9557, 0.5111, 0.7659], ["O", 0.726, 0.525, 0.8342], ["Y", 0.987, 0.0113, 0.9536], ["O", 0.9686, 0.2833, 0.7167], ["O", 0.2336, 0.021, 0.6251], ["O", 0.1866, 0.3905, 0.6692], ["O", 0.1977, 0.031, 0.956], ["O", 0.0497, 0.2301, 0.9631], ["O", 0.6389, 0.5875, 0.6366], ["O", 0.0703, 0.6292, 0.6279], ["O", 0.9605, 0.3123, 0.8447], ["O", 0.1714, 0.2509, 0.5985], ["O", 0.1311, 0.618, 0.4265], ["Y", 0.0189, 0.7693, 0.5783], ["Y", 0.8354, 0.6012, 0.6336], ["Sr", 0.1828, 0.5646, 0.4954], ["O", 0.8041, 0.6782, 0.7707], ["Y", 0.3579, 0.964, 0.5789], ["O", 0.3537, 0.2597, 0.7577], ["Y", 0.1604, 0.5862, 0.695], ["O", 0.4846, 0.554, 0.4676], ["Sr", 0.1272, 0.9334, 0.6823], ["O", 0.2098, 0.1159, 0.7045], ["O", 0.4447, 0.2266, 0.9433], ["O", 0.9611, 0.2172, 0.5424], ["O", 0.8668, 0.3757, 0.9842], ["O", 0.6058, 0.0453, 0.877], ["O", 0.4888, 0.656, 0.5485], ["Y", 0.0912, 0.4247, 0.6127], ["O", 0.4609, 0.3179, 0.5198], ["O", 0.7329, 0.721, 0.8956], ["Y", 0.1391, 0.7549, 0.8001], ["O", 0.3297, 0.6363, 0.6689], ["O", 0.7296, 0.1435, 0.7185], ["N", 0.8731, 0.8854, 0.4482], ["O", 0.227, 0.0669, 0.5352], ["O", 0.2179, 0.8202, 0.5636], ["Sr", 0.6355, 0.7739, 0.5957], ["Y", 0.5859, 0.8517, 0.8863], ["Y", 0.8049, 0.2942, 0.5717], ["O", 0.4746, 0.6052, 0.8], ["Y", 0.8753, 0.7589, 0.7173], ["O", 0.9972, 0.94, 0.5446], ["N", 0.1813, 0.4818, 0.7558], ["O", 0.2992, 0.8349, 0.7757], ["Y", 0.5349, 0.206, 0.7356], ["N", 0.1401, 0.6088, 0.9697], ["O", 0.8044, 0.8057, 0.6554], ["Sr", 0.8313, 0.0275, 0.508], ["O", 0.1269, 0.4049, 0.8989], ["O", 0.0945, 0.1868, 0.7879], ["O", 0.7625, 0.1831, 0.629], ["Y", 0.7867, 0.7488, 0.9555], ["O", 0.2856, 0.4039, 0.9706], ["O", 0.9943, 0.6474, 0.8324], ["Y", 0.5516, 0.4832, 0.5243], ["O", 0.2063, 0.1782, 0.872], ["Y", 0.9048, 0.1321, 0.7478], ["Y", 0.0755, 0.0835, 0.5843], ["Y", 0.0661, 0.6037, 0.8992], ["O", 0.5317, 0.4412, 0.7274], ["O", 0.024, 0.6846, 0.5212], ["O", 0.0384, 0.0604, 0.4647], ["Y", 0.158, 0.3345, 0.8351], ["O", 0.2108, 0.4792, 0.5633], ["O", 0.6989, 0.7252, 0.4757], ["O", 0.716, 0.5609, 0.9676], ["O", 0.5979, 0.2379, 0.8086], ["Y", 0.3888, 0.5998, 0.859], ["O", 0.4925, 0.9345, 0.5267], ["O", 0.4178, 0.1582, 0.5795], ["Y", 0.3703, 0.4484, 0.7714], ["O", 0.5077, 0.4971, 0.8941], ["N", 0.4231, 0.8891, 0.438], ["O", 0.5302, 0.9483, 0.6161], ["Y", 0.1491, 0.9121, 0.5054], ["O", 0.7398, 0.4566, 0.5345], ["O", 0.6355, 0.1258, 0.9832], ["O", 0.6593, 0.8478, 0.8233], ["O", 0.5784, 0.7895, 0.9533], ["O", 0.5051, 0.018, 0.769], ["O", 0.8957, 0.5196, 0.9084], ["Sr", 0.7936, 0.345, 0.686], ["Y", 0.7211, 0.1317, 0.9176], ["Y", 0.0045, 0.2641, 0.4806], ["O", 0.7739, 0.3955, 0.7631], ["Sr", 0.3059, 0.644, 0.5949], ["O", 0.7839, 0.9605, 0.9654], ["Y", 0.8482, 0.6127, 0.5117], ["Sr", 0.2464, 0.8921, 0.8861]]}, "definitions": "The barrier for holes is the channel's valence edge less the insulator's, and that for electrons is the insulator's conduction edge less the channel's. By our own rule, the glass's valence edge passes over one filled level for every 20 anions, which in oxides usually puts it 0.2 to 0.7 eV under the highest, and with nitrogen can put it further. Its conduction edge passes over up to as many empty levels that are spread over fewer than ten atoms.", "run_times": ["r²SCAN and HSE06 on the channel's crystal in our DFT code (8 atoms): 227 s on 16 vCPUs (AMD EPYC).", "melt, quench and vibrations of the glass with PET-MAD, 6 runs (105 atoms): 1,587 to 2,153 s each on 4 vCPUs (AMD EPYC).", "r²SCAN relaxation of the glass in our DFT code, 6 runs (105 atoms): 114 to 481 s each on 16 vCPUs (AMD EPYC, Intel Xeon).", "levels of the glass in our DFT code, once with HSE06 and twice with dielectric-dependent PBE0, 6 runs (105 atoms): 226 to 676 s each on 16 vCPUs (AMD EPYC, Intel Xeon).", "melt and quench of the insulator on the channel with PET-MAD, 10 runs (220 atoms): 1,095 to 3,314 s each on 16 vCPUs (AMD EPYC).", "r²SCAN relaxation of the stack in our DFT code, 10 runs (220 atoms): 215 to 491 s each on 16 vCPUs (AMD EPYC, Intel Xeon)."]}